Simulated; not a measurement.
{"formula": "Al4SiC4", "space_group": "P6_3mc", "property": "point defect", "of": {"defect": "N on C's site", "site": ["C", "2b", "1/3", "2/3", 0.9836]}, "method": {"name": "r²SCAN supercell at one k-point, searched from several starting structures in PBEsol, corrected for its size, and set against HSE06's band edges", "program": "VASP 6.6.1, with our DFT code for the band edges and the permittivity, and pydefect 0.10.1 for the correction", "known_error": "Twenty donors' levels were 0.15 eV from measured ones on average, but the seven deeper than 0.1 eV were 0.4 off and the worst 1.4; formation energies were 0.5 eV off for Schottky and Frenkel pairs, nearly all in halides, and a like calculation of neutral oxygen vacancies was 0.8 eV off."}, "notes": ["Aligned by the mean electrostatic potential, HSE06's valence-band top lies 0.50 eV below r²SCAN's, and its conduction-band bottom 0.03 eV below r²SCAN's, whose gap is 1.47 eV with the supercell's settings. Unless it is said below, a deep level stays put while those edges move, so its depth changes by that edge's shift.", "Only the nearest neighbours are listed, so longer bonds may be left out.", "The remaining notes are on the crystal's structure and ground state.", "The gap in r²SCAN is typically 20 to 30% too narrow, by our tests."], "caution": "Some of these results are doubtful; see the notes after them.", "structure": {"cell": {"a": 3.276, "c": 21.689}, "sites": [["Al", "2a", 0, 0, 0], ["Al", "2b", "1/3", "2/3", 0.0849], ["Al", "2b", "1/3", "2/3", 0.3035], ["Al", "2b", "1/3", "2/3", 0.8956], ["Si", "2a", 0, 0, 0.1858], ["C", "2a", 0, 0, 0.1], ["C", "2a", 0, 0, 0.3488], ["C", "2b", "1/3", "2/3", 0.2132], ["C", "2b", "1/3", "2/3", 0.9836]], "relaxed_in": "r²SCAN", "starting_structure": "a measured one from the Crystallography Open Database"}, "values": {"host_band_gap_eV": 1.94, "stable_charges": [1, 0], "further_charges_may_be_stable": true, "transition_levels": [{"charges": "+1/0", "above_valence_band_eV": 1.91, "below_conduction_band_eV": 0.02, "kind": "shallow donor"}], "formation_energy_with_fermi_level_at_valence_band_top_eV": {"+1": -1.48, "0": 0.43}, "formation_energy_with_fermi_level_in_mid_gap_eV": -0.51, "growth_for_these_energies": {"favours_the_defect": "most", "chemical_potentials_from_elements_at_0_K_eV": {"N": -3.26, "C": -0.51}, "in_equilibrium_with": ["the phases into which the crystal would decompose, in its place", "elemental Al", "solid Al₄C₃ from the Materials Project", "solid AlN from the Materials Project"]}}, "ground_state": {"method": "r²SCAN", "program": "our DFT code", "energy_above_hull_meV_per_atom": 51, "magnetic_order": "none"}, "notes_on_the_results": {"notes": ["Charges from +1 to −1 were calculated, in a supercell of 126 atoms whose images lie 8.7 Å apart. There, at one mean-value k-point, away from Γ, VASP relaxed twelve defect structures with PBEsol, and then, with r²SCAN, the best at each charge that the defect held. A relaxation stops, often at its first step in the second functional, once it is predicted to gain under 4 meV more in the first or 8 meV in the second, and that gain is counted. One that runs out of steps may have up to 50 meV left. The size correction (after Kumagai and Oba) uses a static permittivity of 13.6 to 16.2 by axis. Of three sites it is on the one that is lowest at a charge of +1, by 0.18 and 1.58 eV in PBEsol. Its other charges were started only there, and on another site its levels may differ. Of the four sites that C has, only three were calculated.", "The level (+1/0) is shallow: no deeper state of its electron was found by a search that began in PBEsol, and a hydrogen-like model with a calculated band mass of 0.34 free-electron masses binds it by roughly 0.022 eV.", "At a charge of +1, it has 4 Al at 1.86 to 1.89 Å, where C had 5 Al at 1.91 to 2.20 Å (of which 1 Al is now 2.81 Å away).", "These energies put the crystal 51 meV per atom above its competing phases of other formulas, so it is taken as level with them, which narrows the chemical potentials' range or fixes them.", "At a charge of −1 the extra electrons spread widely from each of the search's usual starting structures that settled in PBEsol, whose conduction band lies too low. So four distorted starting structures were relaxed again at a k-point where that band lies 1.12 eV higher. None gave a settled structure with those electrons localised in the gap. A DX centre isn't ruled out.", "N₂ is taken as no richer than at 1000 K and 1 bar, and all else is at 0 K. With the Fermi level less than 1.48 eV above the valence-band top its energy is below zero, so it would form until it had pushed the Fermi level back. No growth is in equilibrium with so unstable a crystal. Its own atoms' chemical potentials are on average 0.05 eV higher than those that are used, and one element's may be many times that, which would shift the formation energies, but not the levels.", "The remaining notes are on the crystal's structure and ground state.", "Learned potentials relaxed some other structures of this formula and put them higher, and DFT didn't calculate them, so one may still be lower."]}, "run_times": {"this_property": ["Our DFT code, r²SCAN single point (18 atoms, 98 k-points): 9 s on 4 vCPUs (Intel Xeon).", "Our DFT code, HSE06 single point (18 atoms, 128 k-points): 42 s on 16 vCPUs (AMD EPYC).", "Our DFT code, r²SCAN single point with band energies (18 atoms, 162 k-points, bands at 4 k-points): 12 s on 4 vCPUs (AMD EPYC).", "Our DFT code, r²SCAN DFPT Γ-point phonons, permittivity and Born charges with their ground state (18 atoms, 128 k-points, further k-points of its own for the field's response): 30 s on 16 vCPUs (AMD EPYC).", "pydefect, finite-size charge corrections, 11 runs: 2 to 4 s each on 4 vCPUs (AMD EPYC), summing to 36 s.", "Its runs, timed or not, include those on the perfect crystal, and any on an element, but not those behind its hull of competing phases."]}}